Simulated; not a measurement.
{"formula": "CuAl3As2Se2", "space_group": "P-4m2", "property": "relaxed structure and formation energy", "method": {"name": "r²SCAN", "program": "dft", "known_error": "On compounds other than oxides and halides in our tests, it missed measured formation enthalpies by 0.06 eV per atom and volumes by 1.6% on average. Its competing phases and elements may have used one too. Put on one zero, their energies agreed within 0.13 meV per atom in nine of ten, but about one magnetic run in fifty ended in another state."}, "notes": ["A learned potential took the relaxation's first steps, and DFT finished it. No distortion of lower symmetry was looked for, except any that an order of spins or orbitals brings, so the crystal may be unstable against one.", "The hull is built from a list of measured and predicted phases of these elements, in the same method. Most of those were relaxed by a learned potential and then loosely by DFT, which in a few left the potential's cell as it was.", "In our tests the cohesive energies of 22 transition metals missed by 0.4 eV per atom on average, and a compound carries its elements' errors in proportion.", "A label such as Al1 counts that element's sites, in the structure's order.", "Our list of phases has no other structure of this formula, so none was compared.", "r²SCAN puts Cu's and Ag's filled d levels too high, so such a compound's gap is typically 0.6 to 1.1 eV too narrow, and can close."], "values": {"formation_energy_eV_per_atom": -0.68, "energy_above_hull_meV_per_atom": 10, "cohesive_energy_eV_per_atom": 3.86, "band_gap_eV": 1.4, "gap_is_direct": true, "least_direct_gap_eV": 1.4, "density_g_per_cm3": 4.22, "volume_Å3_per_atom": 22.23, "magnetic_order": "none", "dimensions_of_bonding": 3, "is_polar": false, "nearest_neighbours_Å": {"Cu–Se": 2.42, "Al–Se": 2.43, "Al–As": 2.44}, "neighbours": {"Cu": "4 Se at 2.42 Å [CuSe₄ tetrahedron]", "Al1": "4 As at 2.45 Å [AlAs₄ tetrahedron]", "Al2": "2 Se at 2.43 Å and 2 As at 2.44 Å [AlSe₂As₂ tetrahedron]", "As": "4 Al (2 at 2.44 and 2 at 2.45 Å)", "Se": "2 Cu at 2.42 Å and 2 Al at 2.43 Å"}, "shortest_distances_of_other_pairs_Å": {"Cu–Al": 3.95, "Cu–Cu": 3.97, "Al–Al": 3.97}, "lowest_mixture_of_other_formulas": [{"formula": "AlAs", "space_group": "F-43m", "share_of_atoms": 0.5, "formation_energy_eV_per_atom": -0.626, "structure_is_from": "the Materials Project"}, {"formula": "CuAlSe2", "space_group": "I-42d", "share_of_atoms": 0.5, "formation_energy_eV_per_atom": -0.753, "structure_is_from": "the Materials Project"}], "energy_above_that_mixture_meV_per_atom": 10}, "structure": {"cell": {"a": 3.972, "c": 11.271}, "sites": [["Cu", "1a", 0, 0, 0], ["Al", "1d", 0, 0, 0.5], ["Al", "2f", 0.5, 0.5, 0.2469], ["As", "2g", 0, 0.5, 0.3728], ["Se", "2g", 0, 0.5, 0.8779]], "relaxed_in": "r²SCAN", "before_relaxation": {"source": "a calculated one, made by putting other elements into a structure from the Materials Project or the Crystallography Open Database and relaxing it with the learned potential PET-OMat", "space_group": "P-4m2", "cell": {"a": 4.015, "c": 11.363}, "sites": [["Cu", "1a", 0, 0, 0], ["Al", "1d", 0, 0, 0.5], ["Al", "2f", 0.5, 0.5, 0.2466], ["As", "2g", 0, 0.5, 0.3725], ["Se", "2g", 0, 0.5, 0.8789]]}}, "notes_on_the_results": {"notes": ["Through its 4 Se, Cu shares corners with 4 Cu (Cu–Se–Cu 111°) and 8 Al. Through its 4 As, Al1 shares corners with 12 Al (Al–As–Al 108 to 110°). Through its 2 As and 2 Se, Al2 shares corners with 4 Cu and 8 Al (Al–As/Se–Al 109 to 110°).", "The formation energy is relative to fcc Cu, fcc Al, black As (not its usual form) and trigonal Se.", "No moments survive from a start with parallel spins.", "The band gap is direct, at Γ."]}, "run_times": {"relaxation_and_ground_state": ["The learned potential PET-MAD, first guess at the structure, which DFT may not use (8 atoms): 10 s on 4 vCPUs (Intel Xeon).", "r²SCAN single point, 2 runs (8 atoms): 9 s (50 k-points, spin-polarised) and 10 s (200 k-points) on 4 vCPUs.", "r²SCAN relaxation (8 atoms, 50 k-points, 4 steps): 9 s on 4 vCPUs (Intel Xeon Platinum 8488C).", "r²SCAN single point with band energies, 2 runs (8 atoms, 50 k-points): 13 s (bands at 44 k-points) and 17 s (bands at 10 k-points) on 4 vCPUs (Intel Xeon).", "Together these used 4.5 vCPU-minutes."]}}